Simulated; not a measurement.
{"step": "CHCCHCO* → CCCHCO* + H*", "face": "Co(0001)", "about": "Part of a network of reactions for the thermal atomic layer deposition of Co on itself. The slab was cut from the crystal at rev-vdW-DF2's lattice (a = 2.478, c = 4.003 Å), and is 6.0 Å thick, with its lowest 50% of atoms held. It's a magnet in rev-vdW-DF2, with up to 1.7 μB on an atom, and the learned potentials that proposed its structures take no spin. In rev-vdW-DF2's tests of this slab with Cl, CO and an adatom, a finer k-mesh than the energies' moved an energy of adsorption by up to 0.02 eV (1.2%), a wider cell (where the site was the same) by 0.01 eV (0.7%), and more held layers by 0.02 eV (0.9%), where the percentages are of those energies' mean size. r²SCAN+rVV10 makes the clean slab a stronger magnet than rev-vdW-DF2 does (1.80 μB an atom against 1.67), and can stand apart on it: counted from CH₄ and H₂, it puts a C atom 0.67 eV higher, against at most 0.13 on the pure metals without spin.", "method": "Plane-wave PAW DFT in our DFT code. rev-vdW-DF2 made the structures and vibrations, from starts that learned potentials proposed, and r²SCAN+rVV10, optB88-vdW and RPBE are single points on those structures. optB88-vdW is close kin to rev-vdW-DF2, so their agreement shows little, and RPBE has no dispersion, so it binds large fragments too weakly. A star marks what is adsorbed. Each fragment is alone in its cell on a clean face, where a film that grows is crowded and rough. Energies are electronic, with no zero-point energy unless they say so. The slab is Co64, with its lowest 32 atoms held, in a cell of 0.85 nm² by 22.5 Å, with a dipole correction. Its k-mesh is 2×2 shifted for structures and 3×3 shifted for energies, which are extrapolated from a Gaussian smearing of 0.2 eV. Each energy had a search for lower electronic states. rev-vdW-DF2's also tested for a magnet, and the other methods have spin only where it found one. Wavenumbers are with the slab held still, so by the reduced mass the stretch of a bond to one of its atoms is too low, by up to about half where that atom is much the lighter. Reactants and products are each at their lowest found, and apart, from runs that aren't among those timed here. Free molecules and solids were relaxed in rev-vdW-DF2 too, in cells and meshes of their own, and each method has one cutoff for them and the slab. Atoms count as bonded within 1.22 times the sum of their covalent radii plus 0.1 Å, and hollows of different stacking aren't told apart.", "search": "The learned potential PET-MAD began 18 scans and 40 guesses with the bonds half made, and refined the lowest, which it also tried at 24 other places. Another learned potential climbed from 32 copies of the lowest tops. DFT tried 2 of the lowest paths, and a lower one may exist. Moves between sites and conformers are taken to be faster than the step. One calculator jumped between all these structures, which is the likely cause of any warning on its trajectory's energy.", "known_errors": ["Against 15 barriers of small molecules on Ru, Rh, Ir and NiAl, derived from measurements (three are those of functionals that match molecular beams, one of them RPBE), the mean absolute error was 0.41 eV (46% of the mean size) in rev-vdW-DF2, 0.50 (55%) in r²SCAN+rVV10, 0.35 (39%) in optB88-vdW and 0.16 (18%) in RPBE. On average rev-vdW-DF2 put the 7 from the gas 0.56 eV (77%) too low, the 5 splittings on the surface 0.29 eV (31%) too low and the 3 recombinations 0.28 eV (22%) too high. In rev-vdW-DF2, 29 differences between them of over 0.2 eV (0.87 on average) were 58% off, and 86% had the right sign. So rev-vdW-DF2 missed our pass mark (0.2 eV and 25%, with differences under 50% off and 85% right in sign). RPBE met it. Trends between faces are barely tested. No measured case had a halogen, a precursor or a large ligand, or was on Mo or a silicide.", "A random 162 steps were searched again on PET-MAD alone, about three times as hard and from another seed. In rev-vdW-DF2 its top was over 0.1 eV lower (about 14% of a typical barrier) in 24, and that much higher in 11. Only 10 of the lower ones were converged saddles that lead to the products, and those were at most 0.5 eV lower.", "As a test of the program alone, VASP made r²SCAN+rVV10 single points on the same structures for 1099 steps of smaller fragments without spin. Its barriers differed from our DFT code's by a mean 0.004 eV (0.6% of their mean size), and by at most 0.03."], "outcome": "The top is a saddle that was converged on DFT's forces, with a negative curvature along its mode. DFT relaxations from its two sides gave the structures before and after it. Those could stop at 0.05 eV/Å, so either may be a shelf and no true minimum.", "top_above_the_reactants_eV": {"rev-vdW-DF2": 1.03, "r²SCAN+rVV10": 1.3, "optB88-vdW": 1.06, "RPBE": 1.12, "range": "0.27 eV, 24% of their mean size (0.27 eV without RPBE)"}, "top_above_the_free_molecule_eV": {"rev-vdW-DF2": -2.9, "r²SCAN+rVV10": -2.72, "optB88-vdW": -2.62, "RPBE": -1.14, "range": "1.76 eV, 75% of their mean size (0.28 eV without RPBE)", "signs": "agree"}, "reaction_energy_eV": {"rev-vdW-DF2": 0.34, "r²SCAN+rVV10": 0.4, "optB88-vdW": 0.36, "RPBE": 0.4, "range": "0.06 eV, 16% of their mean size (0.06 eV without RPBE)", "signs": "agree"}, "rates": {"about": "By transition-state theory, at kT/h over the highest in free energy of the top and the two sides, with no tunnelling, diffusion or count of equivalent paths. Where two fragments meet, a constant is per site, and is to be multiplied by both coverages. The adsorbate's atoms vibrate harmonically on a rigid slab, with imaginary modes and those under 50 cm⁻¹ raised to that, which understates the entropy of what is loosely bound.", "°C": [200, 300, 400], "forward": {"rev-vdW-DF2_zero_point_change_to_the_top_eV": -0.15, "rev-vdW-DF2_prefactor_over_the_top_at_300_°C_per_s": "1.9e+13", "log10_rate_constant_per_s": {"rev-vdW-DF2": [3.7, 5.5, 6.7], "r²SCAN+rVV10": [1.0, 3.2, 4.8], "optB88-vdW": [3.5, 5.3, 6.5], "RPBE": [2.8, 4.7, 6.1], "range": [2.7, 2.3, 1.9], "range_without_RPBE": [2.7, 2.3, 1.9]}}, "backward": {"rev-vdW-DF2_zero_point_change_to_the_top_eV": -0.04, "rev-vdW-DF2_prefactor_over_the_top_at_300_°C_per_s": "1.9e+13", "log10_rate_constant_per_s": {"rev-vdW-DF2": [6.3, 7.6, 8.5], "r²SCAN+rVV10": [4.2, 5.8, 7.0], "optB88-vdW": [6.2, 7.5, 8.4], "RPBE": [6.0, 7.3, 8.3], "range": [2.1, 1.8, 1.5], "range_without_RPBE": [2.1, 1.8, 1.5]}}, "from_the_gas": {"about": "Of an ideal gas that is trapped at every collision, and then either leaves or takes this step, on 15 sites a nm².", "collisions_per_site_and_s_at_10_Pa": [9900.0, 9000.0, 8300.0], "log10_chance_per_collision": {"rev-vdW-DF2": [0.0, 0.0, 0.0], "r²SCAN+rVV10": [0.0, 0.0, 0.0], "optB88-vdW": [0.0, 0.0, 0.0], "RPBE": [0.0, 0.0, 0.0], "range": [0.0, 0.0, 0.0], "range_without_RPBE": [0.0, 0.0, 0.0]}}}, "in_rev-vdW-DF2": {"apart": {"CHCCHCO*": "C to 3 Co (×3); C to 1 Co; O to 1 Co", "CCCHCO*": "C to 3 Co (×3); C to 1 Co; O to 1 Co", "H*": "H to 3 Co"}, "along_the_path": {"before": {"eV_against_the_top_on_the_structures_mesh": -0.99, "parting_C1–H2_Å": 1.1, "bonded": "C to 3 Co (×3); C to 1 Co; O to 1 Co"}, "top": {"eV_against_the_top_on_the_structures_mesh": 0.0, "parting_C1–H2_Å": 1.68, "bonded": "C to 3 Co (×3); H to 1 Co; C to 1 Co; O to 1 Co"}, "after": {"eV_against_the_top_on_the_structures_mesh": -0.69, "parting_C1–H2_Å": 2.94, "bonded": "C to 3 Co (×3); H to 3 Co; C to 1 Co; O to 1 Co"}}, "at_the_top": {"bonds_to_the_slab_Å": {"C1–Co(s)": [1.81, 1.91, 1.97], "H2–Co(s)": [1.53], "C3–Co(s)": [1.93, 2.19, 2.37], "C4–Co(s)": [2.18], "C6–Co(s)": [1.94, 2.16, 2.23], "O7–Co(s)": [2.0]}, "own_bonds_Å": {"C1–C3": 1.36, "C3–C4": 1.4, "C4–H5": 1.1, "C4–C6": 1.44, "C6–O7": 1.29}, "bader_charge_e": -1.29, "bader_charges_e": {"C1": -0.41, "H2": -0.03, "C3": -0.32, "C4": -0.02, "H5": 0.08, "C6": 0.45, "O7": -1.04}, "work_function_eV": {"clean": 5.21, "with_it": 4.98}, "d_band_centre_of_the_bonded_atoms_when_clean_eV": -1.39, "moment_of_the_cell_μB": {"clean": 106.89, "with_it": 103.32}, "largest_move_of_a_slab_atom_Å": 0.17, "wavenumbers_cm-1": "843i 141 177 203 213 293 318 367 390 408 465 532 604 777 983 1043 1216 1324 1579 1786 3036", "structure_Å": "C1 0.00 0.00 1.21; H2 0.23 1.60 1.67; C3 0.43 -1.24 1.54; C4 0.54 -2.49 2.19; H5 -0.05 -2.77 3.06; C6 1.46 -3.42 1.58; O7 1.64 -4.62 2.00; Co(s) -1.29 -0.73 0.00; Co(s) 0.02 1.47 0.16; Co(s) 1.35 -0.69 -0.06; Co(s) 0.00 -2.84 0.11; Co(s) 1.27 -5.05 0.09; Co(s) 2.52 -2.86 0.05"}}, "notes": ["No barrier was sought between the gas and its adsorbed state."], "doubts": ["Some of these results are doubtful; see the notes after them."], "notes_on_the_results": {"doubts": ["CCCHCO* changes the cell's moment by -2.9 μB in rev-vdW-DF2, but by -0.8 in r²SCAN+rVV10, so their magnetic states may differ.", "The top changes the cell's moment by -3.6 μB in rev-vdW-DF2, but by -1.4 in r²SCAN+rVV10, so their magnetic states may differ."]}, "run_times": ["a search for a fragment's poses with the learned potential PET-MAD (71 atoms): 1,092 s on 16 vCPUs (Intel Xeon).", "a search for a step's saddles with the learned potential PET-MAD (71 atoms): 795 s on 16 vCPUs (AMD EPYC).", "rev-vdW-DF2 search for a saddle and its ends in our DFT code, with the learned potential PET-MAD choosing the steps (71 atoms): 1,239 s on 16 vCPUs (AMD EPYC).", "rev-vdW-DF2 relaxation of a slab in our DFT code (64 atoms): 82 s on 16 vCPUs (Intel Xeon).", "rev-vdW-DF2 single point on a slab in our DFT code, with a search for lower electronic states, 3 runs (64 to 71 atoms): 138 to 294 s each on 16 vCPUs (AMD EPYC, Intel Xeon).", "r²SCAN+rVV10 single point on a slab in our DFT code, with a search for lower electronic states, 2 runs (64 to 71 atoms): 241 to 352 s each on 16 vCPUs (AMD EPYC).", "optB88-vdW single point on a slab in our DFT code, with a search for lower electronic states, 2 runs (64 to 71 atoms): 225 to 277 s each on 16 vCPUs (Intel Xeon).", "RPBE single point on a slab in our DFT code, with a search for lower electronic states, 2 runs (64 to 71 atoms): 124 to 129 s each on 16 vCPUs (AMD EPYC).", "searches for saddles and their ends with a learned potential, and not DFT (71 atoms): 23 s on one shared H100.", "rev-vdW-DF2 force constants of an adsorbate by finite differences in our DFT code, 2 runs (71 atoms): 1,164 to 1,184 s each on 16 vCPUs (Intel Xeon)."]}